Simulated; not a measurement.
{"formula": "SrYRu2Si2", "space_group": "P4mm", "property": "electric field gradients and quadrupole couplings", "method": {"name": "r²SCAN", "program": "dft", "known_error": "In our tests on 74 crystals, 83 quadrupole couplings of various elements lay typically 10% from the measured ones, and within 25% four times in five, though small ones can be far off."}, "notes": ["The gradients are for atoms at rest. Vzz is the tensor's principal value of largest size. A coupling is the size of eQVzz/h, for the isotope's tabulated quadrupole moment Q (Stone, IAEA, INDC(NDS)-0833, 2021). A site's number counts its element's sites in the structure's order."], "caution": "Some of these results are doubtful; see the notes after them.", "structure": {"cell": {"a": 4.228, "c": 7.215}, "sites": [["Sr", "1a", 0, 0, 0], ["Y", "1b", 0.5, 0.5, 0.3808], ["Ru", "2c", 0.5, 0, 0.6563], ["Si", "1a", 0, 0, 0.4972], ["Si", "1b", 0.5, 0.5, 0.8171]], "relaxed_in": "r²SCAN", "starting_structure": "a calculated one from the Open Quantum Materials Database"}, "values": {"sites": {"Sr": {"Vzz_1e21_V_per_m2": -5.02, "asymmetry": 0.0, "isotope": "87Sr", "quadrupole_coupling_size_MHz": 37.0, "highest_NQR_line_MHz": 6.17}, "Y": {"Vzz_1e21_V_per_m2": 0.32, "asymmetry": 0.0}, "Ru": {"Vzz_1e21_V_per_m2": 8.34, "asymmetry": 0.2, "Vzz_axis": "along c", "isotope": "101Ru", "quadrupole_coupling_size_MHz": 92.8, "highest_NQR_line_MHz": 27.6}, "Si1": {"Vzz_1e21_V_per_m2": 1.06, "asymmetry": 0.0}, "Si2": {"Vzz_1e21_V_per_m2": 1.69, "asymmetry": 0.0}}}, "ground_state": {"method": "r²SCAN", "program": "dft", "energy_above_hull_meV_per_atom": 87, "magnetic_order": "none"}, "notes_on_the_results": {"notes": ["By Löwdin's projections, Ru's d orbitals hold 7.55 electrons, and dxy + dx²−y² − (dxz + dyz)/2 − dz² is −0.22, with z along the axis of Vzz. These counts move charge from anions to cations, so they compare only between sites with like neighbours, and to about 0.03 electron. A positive imbalance makes Vzz more positive, but uneven p orbitals, which aren't counted, often outweigh it.", "At Sr, Y, Si1 and Si2, a coarser mesh of k-points may change the gradient by up to a quarter, or by 0.04 × 10²¹ V/m² where it is small."]}, "run_times": {"this_property": ["r²SCAN single point with electric field gradients (6 atoms, 3,072 k-points): 21 s on 16 vCPUs (Intel Xeon).", "r²SCAN single point with electric field gradients (6 atoms, 1,440 k-points): 19 s on 4 vCPUs (AMD EPYC).", "r²SCAN single point (6 atoms, 720 k-points): 26 s on 4 vCPUs (Intel Xeon).", "Together these used 8.6 vCPU-minutes."]}}